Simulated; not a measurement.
{"formula": "K2CuGeBr5", "space_group": "Cmc2_1", "property": "relaxed structure and formation energy", "method": {"name": "r²SCAN+rVV10", "program": "dft"}, "notes": ["The hull is built from a list of measured and predicted phases of these elements, in the same method. Most of those were relaxed by a learned potential and then loosely by DFT, which in a few left the potential's cell as it was.", "In our tests the cohesive energies of 22 transition metals missed by 0.4 eV per atom on average, and a compound carries its elements' errors in proportion.", "A label such as K1 counts that element's sites, in the structure's order.", "The formation energy is relative to bcc K, fcc Cu, diamond Ge and solid Br₂.", "Our list of phases has no other structure of this formula, so none was compared.", "r²SCAN binds monovalent Cu in halides too weakly against divalent Cu and the metal, by 0.3 to 0.5 eV for each Cu atom in our tests against measurement. So it makes the real CuCl, CuBr and CuI unstable, and halides with less Cu too stable.", "r²SCAN+rVV10 puts Cu's and Ag's filled d levels too high, so such a compound's gap is typically 1 to 2 eV too narrow, and can close."], "values": {"formation_energy_eV_per_atom": -1.15, "energy_above_hull_meV_per_atom": 22, "cohesive_energy_eV_per_atom": 3.09, "band_gap_eV": 1.34, "gap_is_direct": true, "least_direct_gap_eV": 1.34, "density_g_per_cm3": 3.97, "volume_Å3_per_atom": 28.56, "magnetic_order": "none", "dimensions_of_bonding": 3, "is_polar": true, "nearest_neighbours_Å": {"Cu–Br": 2.37, "Ge–Br": 2.63, "K–Br": 3.17}, "neighbours": {"K1": "8 Br at 3.20 to 3.54 Å", "K2": "8 Br (7 at 3.17 to 3.34 and 1 at 4.07 Å) and 2 Cu at 4.01 Å [1 more Br at 4.25 Å]", "Cu": "4 Br (1 at 2.37, 2 at 2.39 and 1 at 3.25 Å) [CuBr₃ trigonal plane; 1 more Br at 3.53 Å]", "Ge": "6 Br at 2.63 to 3.06 Å [GeBr₆ octahedron, uneven bonds, angles 86 to 95°]", "Br1": "2 Cu at 2.39 Å (121° apart), 1 Ge at 3.06 Å and 2 K at 3.54 and 4.07 Å", "Br2": "2 Ge at 2.82 Å (95° apart) and 3 K (1 at 3.33 and 2 at 3.34 Å)", "Br3": "2 Ge at 2.85 Å (94° apart), 1 Cu at 3.25 Å and 3 K (1 at 3.34 and 2 at 3.47 Å)", "Br4": "1 Ge at 2.63 Å and 4 K (2 at 3.31 and 2 at 3.33 Å)", "Br5": "1 Cu at 2.37 Å and 4 K (2 at 3.17 and 2 at 3.20 Å)"}, "shortest_distances_of_other_pairs_Å": {"Cu–Ge": 3.91}, "lowest_mixture_of_other_formulas": [{"formula": "K3Ge2Br7", "space_group": "P2_1/c", "share_of_atoms": 0.333, "formation_energy_eV_per_atom": -1.308, "structure_is_by_analogy": true}, {"formula": "GeBr4", "space_group": "Pa-3", "share_of_atoms": 0.278, "formation_energy_eV_per_atom": -0.67, "structure_is_from": "the Materials Project"}, {"formula": "KBr", "space_group": "Fm-3m", "share_of_atoms": 0.278, "formation_energy_eV_per_atom": -1.979, "structure_is_from": "the Materials Project"}, {"formula": "Cu", "share_of_atoms": 0.111}], "energy_above_that_mixture_meV_per_atom": 22}, "structure": {"cell": {"a": 4.165, "b": 18.546, "c": 13.309}, "sites": [["K", "4a", 0, 0.1146, 0], ["K", "4a", 0, 0.1267, 0.3761], ["Cu", "4a", 0, 0.4683, 0.2441], ["Ge", "4a", 0, 0.2041, 0.68], ["Br", "4a", 0, 0.0397, 0.6568], ["Br", "4a", 0, 0.2924, 0.0367], ["Br", "4a", 0, 0.3032, 0.326], ["Br", "4a", 0, 0.3458, 0.6868], ["Br", "4a", 0, 0.5014, 0.4158]], "relaxed_in": "r²SCAN+rVV10", "before_relaxation": {"source": "a calculated one from the Alexandria database", "space_group": "Cmc2_1", "cell": {"a": 4.22, "b": 19.328, "c": 13.77}, "sites": [["K", "4a", 0, 0.1141, 0], ["K", "4a", 0, 0.1261, 0.3767], ["Cu", "4a", 0, 0.4603, 0.2467], ["Ge", "4a", 0, 0.2079, 0.6783], ["Br", "4a", 0, 0.0501, 0.6612], ["Br", "4a", 0, 0.2895, 0.0372], ["Br", "4a", 0, 0.2998, 0.3199], ["Br", "4a", 0, 0.3464, 0.6858], ["Br", "4a", 0, 0.4993, 0.4112]]}}, "notes_on_the_results": {"notes": ["DFT reaches this structure both by itself and after a learned potential has taken the relaxation's first steps. No distortion of lower symmetry was looked for, except any that an order of spins or orbitals brings, so the crystal may be unstable against one.", "Through its 4 Br, Cu shares edges with 2 Ge, and corners with 2 Cu (Cu–Br–Cu 121°). Through its 6 Br, Ge shares edges with 2 Cu and 2 Ge. That count leaves out K.", "No moments survive from a start with parallel spins.", "The band gap is direct, at Γ."], "on_the_method": {"known_error": "On compounds with a large volume per atom in our tests, it missed measured formation enthalpies by 0.06 eV per atom and volumes by 1.7% on average. Its competing phases and elements may have used any of our builds. Put on one zero, their energies agreed within 0.13 meV per atom in nine of ten, but about one magnetic run in fifty ended in another state."}}, "run_times": {"relaxation_and_ground_state": ["The learned potential PET-MAD, first guess at the structure, which DFT may not use (18 atoms): 11 s on 4 vCPUs (AMD EPYC).", "r²SCAN+rVV10 single point, 2 runs (18 atoms, 20 k-points, spin-polarised): 48 to 56 s each on 4 vCPUs (Intel Xeon).", "r²SCAN+rVV10 single point (18 atoms, 80 k-points): 18 s on 16 vCPUs (Intel Xeon).", "r²SCAN+rVV10 relaxation (18 atoms, 20 k-points, 9 steps): 33 s on 16 vCPUs (Intel Xeon).", "r²SCAN+rVV10 relaxation (18 atoms, 10 k-points, 8 steps): 70 s on 4 vCPUs (Intel Xeon).", "r²SCAN+rVV10 single point with band energies (18 atoms, 20 k-points, bands at 48 k-points): 20 s on 16 vCPUs (Intel Xeon).", "r²SCAN+rVV10 single point with band energies (18 atoms, 20 k-points, bands at 4 k-points): 32 s on 4 vCPUs (Intel Xeon).", "Together these used 33 vCPU-minutes."]}}